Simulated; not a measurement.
{"material": "amorphous SiO₂/largely crystalline HfO₂ with an oxide layer of 75% Ca and 25% P", "family": "dipole layers between amorphous silica and largely crystalline hafnia", "design": {"dopant": "P", "codopant": "Ca", "share": 75}, "added_cations_1e14_per_cm2": {"Ca": 5.44, "P": 1.81}, "method": "Learned potentials made this structure. NEP89 quenched the two films, and PET-MAD relaxed them, and then, with every mass set to 25 u, melted the middle of the stack at 5000 K, held it at 3200 K for 4.5 ps, cooled it to 1400 K in 9 ps and then to 100 K, and relaxed it. r²SCAN at 500 eV (PAW, Γ point, dipole correction) then relaxed it for up to 12 steps, towards 0.12 eV/Å. Atoms tagged 0 stayed where the potentials put them, and those tagged 2 moved as one body. The undoped stacks' and crystalline oxides' values were calculated beforehand in the DFT code, with the same PAW files. A threshold shift is the vacuum step of a blank, which is the same stack with a layer of HfO₂, less this stack's. In trials with P alone, no chain of bonds joined the silica to the hafnia in 3 of 16 cells. The shift of such a cell is that of two separate faces with the oxide between them, and not of a bonded gate stack.", "check_against_measurements": "This method missed its check: for six elements, differences between mean shifts were 0.32 V off, where 0.25 was allowed and predicting no change gives 0.44. That supports a large change's direction, and not its size. The other quantities are unchecked. No measured shift was compared for Ca. No measured shift was compared for P.", "limits": "There is no silicon channel, gate metal or fixed charge, and the layer was put at the interface by hand. The potentials have no explicit long-range electrostatics. PET-MAD's energies favour large dipoles more than r²SCAN's do, so it probably exaggerates differences between layers. The slab's free faces can set its gap. The melt's height is fixed by an assumed volume for each oxide, which the added thickness mostly repeats.", "note": "This is one small glass. Its step scatters from glass to glass by 0.6 to 1.2 V, depending on the layer, so only the mean of many is a prediction. A state's shares are as the DFT code divides it among the atoms, and another division would give other shares.", "zero_of_the_shifts": "The blank only adds HfO₂ to HfO₂, which should shift nothing, yet its vacuum step lies 0.26 ± 0.05 V from that of the stack with no layer, for an unknown cause. So the zero of these shifts is unsure by about that much, and those from the blank were mostly more negative than the measured ones.", "threshold_shift_of_all_cells_V": {"mean": -0.69, "standard_error": 0.088, "cells": 128, "mean_from_the_stack_with_no_layer": -0.425}, "r2SCAN": {"vacuum_step_hafnia_less_silica_eV": -1.149, "slab_gap_eV": 4.348, "highest_filled_state_shares": {"O": 0.95, "Si": 0.01, "Hf": 0.02, "Ca": 0.02, "P": 0.0}, "lowest_empty_state_shares": {"O": 0.4, "Si": 0.0, "Hf": 0.59, "Ca": 0.0, "P": 0.0}, "threshold_shift_V": -0.279, "largest_force_left_eV_per_angstrom": 0.026, "dopants": {"Ca": {"effective_coordination_number": 4.91, "oxygen_bond_angstrom": 2.354, "share_of_its_oxygens_on_Si": 0.43, "share_of_its_oxygens_on_Hf": 0.57}, "P": {"effective_coordination_number": 3.95, "oxygen_bond_angstrom": 1.534, "share_of_its_oxygens_on_Si": 0.25, "share_of_its_oxygens_on_Hf": 0.62}}, "Si_O_Si_bridges": 42, "oxygens_on_one_Si": 12, "O_O_bonds": 0}, "structure_from_the_learned_potentials": {"cell_angstrom": [10.5, 10.5, 29.0], "elements": "O Si Si Si O O O Si O O O Si Si O Si O Si Si Si O Si O O Si O O O Si Si O O O O O Si O O Si O O Si O O O O Si O O Si O O O O Si O Si O O O Si Si O O Si O O O O O O O O O O O O O O O Hf O O O Hf O O O Hf O O Hf O Hf O O O O Hf O O O Hf O O Hf O O Hf Hf Hf O O O Hf O Hf O O O O O Hf Hf Hf Hf O O O Hf Hf O O Hf O O O Hf Hf Hf O Hf O O O O Ca O O Ca P O O O Ca O Ca O O O P Ca Ca O", "tags": "0011110000011011100100011010011000111010011111001101010011111000110111101221211111121212122121112112222112212112212122121212211112221222112122211111111111111111111", "positions_angstrom": [[3.377, 3.662, 5.846], [4.443, 4.417, 6.829], [7.265, 6.702, 8.97], [3.991, 1.925, 11.548], [7.409, 5.991, 13.072], [1.634, 6.751, 15.878], [4.053, 10.207, 8.294], [3.452, 9.07, 7.291], [10.32, 10.194, 5.659], [0.429, 7.787, 6.942], [9.6, 4.135, 7.157], [3.649, 7.264, 11.217], [4.829, 9.938, 9.755], [0.727, 4.237, 5.202], [3.191, 1.666, 16.163], [4.296, 0.47, 10.941], [0.99, 7.964, 12.684], [1.226, 7.245, 8.291], [0.24, 4.218, 8.276], [1.846, 2.533, 16.106], [5.361, 7.169, 6.774], [0.87, 9.965, 8.114], [9.397, 2.346, 5.168], [9.664, 7.724, 10.487], [0.925, 1.379, 9.766], [4.699, 8.564, 6.387], [8.05, 1.971, 10.232], [9.644, 3.925, 5.57], [10.428, 0.563, 8.789], [2.053, 7.362, 11.587], [9.173, 10.363, 9.532], [4.219, 6.012, 6.707], [7.773, 5.666, 7.801], [6.551, 6.678, 5.782], [1.294, 2.484, 10.876], [4.481, 3.209, 10.735], [9.889, 3.825, 9.577], [0.819, 9.331, 6.614], [3.795, 1.623, 17.724], [2.749, 7.837, 8.129], [1.814, 3.294, 6.048], [8.351, 7.829, 9.468], [2.409, 1.911, 11.906], [6.012, 0.728, 15.375], [9.339, 6.279, 11.171], [0.134, 6.767, 15.284], [6.019, 4.172, 6.437], [0.948, 5.666, 8.387], [7.848, 0.323, 10.444], [6.434, 10.277, 9.71], [9.992, 1.498, 7.536], [0.278, 6.82, 13.635], [1.41, 1.772, 5.638], [3.594, 4.296, 9.878], [2.364, 9.515, 6.163], [7.235, 5.285, 6.292], [4.382, 7.499, 12.617], [2.046, 3.79, 10.208], [0.467, 7.819, 9.571], [9.09, 3.07, 10.765], [7.896, 5.656, 11.602], [4.112, 3.984, 8.354], [5.928, 7.349, 8.302], [10.37, 1.303, 5.954], [6.883, 5.894, 10.34], [10.394, 2.662, 11.694], [1.483, 3.366, 7.646], [10.183, 8.592, 11.808], [4.281, 8.502, 10.3], [8.23, 4.046, 11.717], [3.796, 5.827, 10.384], [8.346, 4.826, 5.175], [8.336, 3.299, 16.425], [3.416, 5.272, 22.014], [10.415, 0.021, 22.011], [9.719, 5.443, 15.705], [6.914, 7.799, 21.824], [3.285, 9.438, 18.431], [1.739, 6.955, 20.114], [3.564, 7.825, 19.591], [5.179, 6.498, 20.162], [0.064, 3.56, 17.89], [3.242, 0.208, 15.537], [10.416, 3.798, 23.4], [0.209, 0.119, 15.875], [8.664, 2.504, 23.771], [3.751, 6.684, 17.976], [1.665, 1.134, 22.294], [9.607, 2.116, 14.417], [5.164, 7.756, 23.78], [3.416, 3.796, 23.397], [1.649, 9.132, 13.559], [5.167, 1.133, 22.294], [4.313, 2.658, 15.342], [0.523, 8.952, 18.28], [4.723, 1.942, 13.018], [3.414, 2.545, 21.81], [6.516, 2.549, 16.316], [8.47, 8.733, 18.798], [1.669, 4.944, 23.831], [3.415, 0.018, 22.008], [8.665, 6.39, 22.311], [1.664, 2.504, 23.765], [8.44, 3.692, 19.284], [8.854, 4.944, 17.68], [8.666, 10.201, 23.828], [10.416, 5.274, 22.018], [7.048, 7.587, 19.618], [10.414, 9.053, 23.406], [10.373, 2.071, 16.202], [5.384, 3.693, 19.783], [5.165, 2.503, 23.766], [10.408, 2.549, 21.813], [9.473, 9.592, 17.17], [5.166, 4.943, 23.83], [10.368, 7.623, 19.597], [10.406, 7.8, 21.825], [8.662, 7.758, 23.786], [8.593, 1.276, 20.255], [6.914, 2.547, 21.811], [9.908, 8.09, 15.868], [8.665, 1.137, 22.296], [6.955, 2.428, 19.744], [5.167, 6.385, 22.308], [6.917, 3.796, 23.399], [8.676, 6.616, 20.298], [6.575, 1.444, 18.007], [5.066, 1.18, 20.122], [5.022, 10.412, 18.428], [3.415, 9.052, 23.403], [6.917, 5.272, 22.016], [1.666, 10.199, 23.825], [10.178, 2.303, 19.462], [5.164, 10.199, 23.826], [1.662, 7.757, 23.778], [8.667, 4.945, 23.832], [5.043, 5.206, 18.474], [3.476, 2.558, 19.649], [6.915, 9.051, 23.406], [3.176, 4.223, 18.743], [1.665, 6.386, 22.308], [6.916, 0.019, 22.011], [3.413, 7.797, 21.823], [7.064, 6.084, 18.2], [8.0, 9.81, 15.565], [8.672, 4.104, 14.09], [6.425, 3.267, 14.29], [5.686, 4.206, 16.895], [1.931, 9.006, 16.369], [4.921, 3.178, 13.984], [10.269, 6.18, 18.267], [7.973, 10.451, 11.965], [5.792, 8.83, 14.627], [5.542, 6.493, 14.081], [4.342, 4.464, 13.535], [9.502, 10.433, 13.657], [6.05, 9.336, 17.044], [9.686, 1.087, 17.938], [5.477, 8.954, 19.69], [6.462, 9.778, 15.614], [3.876, 9.704, 13.511], [1.716, 5.24, 17.47], [1.618, 1.761, 20.004]]}, "structure_after_r2SCAN": {"cell_angstrom": [10.5, 10.5, 29.0], "elements": "O Si Si Si O O O Si O O O Si Si O Si O Si Si Si O Si O O Si O O O Si Si O O O O O Si O O Si O O Si O O O O Si O O Si O O O O Si O Si O O O Si Si O O Si O O O O O O O O O O O O O O O Hf O O O Hf O O O Hf O O Hf O Hf O O O O Hf O O O Hf O O Hf O O Hf Hf Hf O O O Hf O Hf O O O O O Hf Hf Hf Hf O O O Hf Hf O O Hf O O O Hf Hf Hf O Hf O O O O Ca O O Ca P O O O Ca O Ca O O O P Ca Ca O", "tags": "0011110000011011100100011010011000111010011111001101010011111000110111101221211111121212122121112112222112212112212122121212211112221222112122211111111111111111111", "positions_angstrom": [[3.377, 3.662, 5.846], [4.443, 4.417, 6.829], [7.26, 6.69, 8.981], [4.004, 1.878, 11.544], [7.488, 5.91, 13.085], [1.858, 6.475, 15.775], [4.053, 10.207, 8.294], [3.452, 9.07, 7.291], [10.32, 10.194, 5.659], [0.429, 7.787, 6.942], [9.6, 4.135, 7.157], [3.712, 7.194, 11.175], [4.842, 9.911, 9.741], [0.727, 4.237, 5.202], [3.417, 1.405, 16.105], [4.266, 0.43, 10.908], [1.093, 7.813, 12.646], [1.226, 7.245, 8.291], [0.24, 4.218, 8.276], [2.074, 2.27, 16.027], [5.361, 7.169, 6.774], [0.87, 9.965, 8.114], [9.397, 2.346, 5.168], [9.675, 7.664, 10.499], [0.907, 1.369, 9.794], [4.699, 8.564, 6.387], [8.083, 1.908, 10.232], [9.644, 3.925, 5.57], [10.428, 0.563, 8.789], [2.108, 7.278, 11.479], [9.182, 10.321, 9.496], [4.219, 6.012, 6.707], [7.773, 5.666, 7.801], [6.551, 6.678, 5.782], [1.308, 2.479, 10.893], [4.494, 3.162, 10.73], [9.884, 3.803, 9.559], [0.819, 9.331, 6.614], [4.005, 1.309, 17.66], [2.749, 7.837, 8.129], [1.814, 3.294, 6.048], [8.347, 7.809, 9.503], [2.426, 1.902, 11.917], [6.269, 0.494, 15.225], [9.361, 6.199, 11.136], [0.349, 6.509, 15.21], [6.019, 4.172, 6.437], [0.948, 5.666, 8.387], [7.876, 0.264, 10.429], [6.442, 10.253, 9.714], [9.992, 1.498, 7.536], [0.449, 6.604, 13.558], [1.41, 1.772, 5.638], [3.614, 4.254, 9.877], [2.364, 9.515, 6.163], [7.235, 5.285, 6.292], [4.427, 7.361, 12.587], [2.058, 3.774, 10.209], [0.451, 7.82, 9.558], [9.099, 3.035, 10.737], [7.913, 5.602, 11.597], [4.112, 3.984, 8.354], [5.928, 7.349, 8.302], [10.37, 1.303, 5.954], [6.884, 5.877, 10.35], [10.405, 2.695, 11.698], [1.483, 3.366, 7.646], [10.244, 8.471, 11.844], [4.339, 8.467, 10.301], [8.208, 3.988, 11.671], [3.864, 5.778, 10.341], [8.346, 4.826, 5.175], [8.599, 3.03, 16.344], [3.669, 4.959, 21.923], [10.668, -0.292, 21.92], [9.934, 5.186, 15.616], [7.168, 7.487, 21.732], [3.514, 9.118, 18.34], [1.984, 6.658, 20.004], [3.816, 7.508, 19.487], [5.434, 6.188, 20.075], [0.31, 3.29, 17.823], [3.464, -0.041, 15.449], [10.669, 3.485, 23.308], [0.401, -0.131, 15.779], [8.917, 2.192, 23.68], [4.015, 6.366, 17.883], [1.918, 0.822, 22.202], [9.818, 1.896, 14.338], [5.418, 7.444, 23.688], [3.669, 3.484, 23.305], [1.786, 8.949, 13.531], [5.42, 0.821, 22.202], [4.549, 2.41, 15.337], [0.745, 8.7, 18.196], [4.8, 1.82, 12.972], [3.667, 2.233, 21.719], [6.794, 2.263, 16.226], [8.686, 8.444, 18.7], [1.922, 4.632, 23.739], [3.668, -0.294, 21.916], [8.918, 6.077, 22.219], [1.918, 2.191, 23.673], [8.671, 3.387, 19.2], [9.096, 4.661, 17.618], [8.919, 9.888, 23.736], [10.669, 4.961, 21.927], [7.302, 7.278, 19.54], [10.668, 8.741, 23.315], [10.599, 1.814, 16.113], [5.636, 3.376, 19.711], [5.419, 2.19, 23.674], [10.661, 2.237, 21.721], [9.684, 9.329, 17.1], [5.419, 4.631, 23.738], [10.617, 7.342, 19.497], [10.66, 7.488, 21.733], [8.916, 7.445, 23.694], [8.843, 0.97, 20.164], [7.167, 2.235, 21.72], [10.148, 7.828, 15.821], [8.918, 0.825, 22.205], [7.203, 2.103, 19.652], [5.421, 6.073, 22.216], [7.17, 3.484, 23.307], [8.939, 6.315, 20.203], [6.811, 1.138, 17.896], [5.317, 0.862, 20.028], [5.242, 10.098, 18.333], [3.669, 8.74, 23.311], [7.171, 4.96, 21.924], [1.92, 9.887, 23.733], [10.423, 2.012, 19.376], [5.418, 9.887, 23.734], [1.916, 7.445, 23.686], [8.92, 4.633, 23.74], [5.298, 4.885, 18.411], [3.725, 2.252, 19.567], [7.169, 8.739, 23.314], [3.432, 3.906, 18.643], [1.919, 6.074, 22.216], [7.17, -0.293, 21.92], [3.666, 7.485, 21.731], [7.319, 5.789, 18.124], [8.207, 9.523, 15.47], [8.884, 3.895, 13.987], [6.616, 3.037, 14.206], [5.976, 3.9, 16.846], [2.118, 8.758, 16.255], [5.1, 2.995, 13.986], [10.519, 5.91, 18.163], [8.051, 10.349, 11.932], [5.988, 8.632, 14.459], [5.602, 6.347, 14.061], [4.498, 4.296, 13.619], [9.646, 10.237, 13.583], [6.209, 9.075, 16.878], [9.916, 0.818, 17.851], [5.723, 8.64, 19.569], [6.67, 9.535, 15.473], [4.038, 9.549, 13.41], [1.97, 4.961, 17.384], [1.865, 1.462, 19.919]]}, "run_times": ["melt and quench of 2 cells with the learned potential PET-MAD, 64 runs (163 atoms): 2,156 to 5,299 s each on 4 vCPUs (AMD EPYC, Intel Xeon).", "r²SCAN relaxation, 128 runs (163 atoms): 114 to 1,486 s each on 16 vCPUs (AMD EPYC, Intel Xeon).", "HSE06 single point, 4 runs (163 atoms): 415 to 686 s each on 16 vCPUs (AMD EPYC, Intel Xeon)."]}